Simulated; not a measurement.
{"formula": "Cs2AgSbCl6", "space_group": "Fm-3m", "property": "relaxed structure and ground state", "method": {"name": "AM05", "program": "VASP 6.6.1", "in_general": "The crystal is relaxed with density functional theory in VASP, a plane-wave PAW code, using AM05, a GGA functional, with spin. DFT starts from a learned potential's guess (PET-MAD or PET-OMat) where that lies near the starting structure, and from the starting structure too where the guess goes far. A few collinear magnetic orders are tried wherever a moment survives, and the relaxation keeps the starting symmetry unless such an order lowers it. All this is at 0 K, for perfectly ordered crystals, without zero-point energy, spin–orbit coupling, a Hubbard U or long-range dispersion forces. VASP gives the energies, forces and stresses, and our own optimiser moves the atoms and the cell, with the stress corrected for the finite cutoff."}, "structure": {"cell": {"a": 10.689}, "sites": [["Cs", "8c", 0.25, 0.25, 0.25], ["Ag", "4a", 0, 0, 0], ["Sb", "4b", 0.5, 0.5, 0.5], ["Cl", "24e", 0.2518, 0, 0]], "relaxed_in": "AM05", "starting_structure": "a measured one from the Crystallography Open Database", "before_relaxation": {"space_group": "Fm-3m", "cell": {"a": 10.664}, "sites": [["Cs", "8c", 0.25, 0.25, 0.25], ["Ag", "4a", 0, 0, 0], ["Sb", "4b", 0.5, 0.5, 0.5], ["Cl", "24e", 0.2537, 0, 0]]}}, "values": {"volume_Å3_per_atom": 30.53, "density_g_per_cm3": 3.85, "band_gap_eV": 1.24, "least_direct_gap_eV": 2.29, "magnetic_order": "none"}, "measured": ["Measured at 213 K: a = 10.664 Å (Tran et al., Materials Horizons, 2017; COD 1546185). The relaxed volume is 0.7% larger. In the measured cell, the relaxed fractional coordinates put every atom within 0.02 Å of its measured place."], "notes_on_the_results": {"notes": ["Relaxed Cs₂AgSbCl₆: space group Fm-3m, 10 atoms in the primitive cell, 30.53 Å³ per atom, 3.85 g/cm³", "Neighbours: Cs has 12 Cl at 3.78 Å [CsCl₁₂ cuboctahedron]. Ag has 6 Cl at 2.69 Å [AgCl₆ octahedron]. Sb has 6 Cl at 2.65 Å [SbCl₆ octahedron]. Cl has 1 Sb at 2.65 Å, 1 Ag at 2.69 Å (Sb–Cl–Ag 180°) and 4 Cs at 3.78 Å.", "Elemental Cl couldn't be calculated in AM05, so there is no formation energy.", "Magnetism: no moments survive from a start with parallel spins.", "Band gap (AM05): 1.24 eV, indirect, from X to L. The least direct gap is 2.29 eV, at a point near k = (0.76, 0.5, 0.24). Here k is in the reciprocal axes of the conventional cell."]}, "run_times": {"this_calculation": ["VASP, AM05 single point, 2 runs (10 atoms): 29 s (16 k-points, spin-polarised, light settings) and 35 s (4×4×4 k-mesh) on 16 vCPUs (AMD EPYC).", "The learned potential PET-OMat, finite-difference Hessian to precondition DFT's relaxation (10 atoms): 8 s on 4 vCPUs (Intel Xeon).", "VASP, AM05 relaxation (10 atoms, 16 k-points, 3 steps): 51 s on 16 vCPUs (Intel Xeon).", "VASP, AM05 single point with band energies (10 atoms, 3×3×3 k-mesh, bands at 49 k-points): 1.9 min on 16 vCPUs (AMD EPYC).", "Together these used 61 vCPU-minutes."]}}